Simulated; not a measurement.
{"formula": "BaSrCeZrO6", "space_group": "P-1", "property": "orbital make-up of the electronic states", "method": {"name": "r²SCAN, with Löwdin's projections of the states", "program": "our DFT code", "known_error": "In our tests on 61 crystals, our DFT code and VASP agreed within 0.05 eV on a centre and 1 point on a share nine times in ten, but another choice of orbitals often changes a share by 10 to 60% of itself, and typically moves a centre by 0.1 eV, or by 0.3 for an early metal's d and 0.7 for a metal's p."}, "notes": ["Our DFT code projects the states on free atoms' orbitals, made orthogonal by Löwdin's method, and our own script averages over energy, so counts and shares are approximate.", "A shell's centre is the mean energy of the middle 80% of its filled states, over all its element's atoms, and its marks are the means around their 10% and 90% points. Its count includes its share of the bonds, so a formally empty shell has one too.", "What a shell has below the lowest energy that is counted, as in the 2s bands of N, O and F, is left out, so its count can be short.", "Energies are from the valence-band top, and states are counted down to −12 eV, or −17 for Ba 5p. A shell may have gaps between its marks, so its centre is a mean and needn't be a level. Weight in a distant band can pull a mark far out, and the centre too.", "The shares of the highest filled and the lowest empty state are means over any states that are degenerate with them. Those within 0.3 eV can differ, since a flatter band nearby can outweigh that state.", "The rest of the states lies in shells that aren't named, such as most elements' outer s, or in no orbital, as between the atoms. Most metals' empty p shells aren't projected on, so their neighbours' counts and shares take in part of that weight.", "The empty d shells of Ba and Sr are projected on for the shares, and not for the counts.", "The d shells of Ba, Sr and Ce are wide enough to take in part of the neighbours' states, so their weight in the filled states can be too high.", "These states are calculated without spin–orbit coupling, which would split Ba 5p and Ce 4f.", "The remaining notes are on the crystal's structure and ground state.", "The gap in r²SCAN is typically 20 to 30% too narrow, by our tests."], "caution": "The crystal's structure or ground state is in some doubt; see the notes after the results.", "structure": {"cell": {"a": 6.021, "b": 6.04, "c": 8.517, "alpha": 90.22, "beta": 90.17, "gamma": 89.8}, "sites": [["Ba", "2i", 0.0056, 0.5212, 0.75], ["Sr", "2i", 0.4943, 0.0296, 0.7511], ["Ce", "1a", 0, 0, 0], ["Ce", "1h", 0.5, 0.5, 0.5], ["Zr", "1b", 0, 0, 0.5], ["Zr", "1e", 0.5, 0.5, 0], ["O", "2i", 0.0827, -0.0045, 0.2584], ["O", "2i", 0.2112, 0.2734, 0.5309], ["O", "2i", 0.2254, 0.2902, 0.9713], ["O", "2i", 0.2758, 0.7929, 0.5489], ["O", "2i", 0.2972, 0.7804, 0.9526], ["O", "2i", 0.436, 0.5412, 0.2415]], "relaxed_in": "r²SCAN", "starting_structure": "a calculated one from the Materials Project"}, "values": {"filled_shells": {"Ba 5p": {"electrons_per_atom": 5.9, "centre_eV": -10.31, "lower_mark_eV": -10.4, "upper_mark_eV": -9.3}, "Ce 5d": {"electrons_per_atom": 1.5, "centre_eV": -2.23, "lower_mark_eV": -3.6, "upper_mark_eV": -1.1}, "Ce 4f": {"electrons_per_atom": 0.9, "centre_eV": -0.91, "lower_mark_eV": -2.1, "upper_mark_eV": -0.2}, "Zr 4d": {"electrons_per_atom": 1.8, "centre_eV": -2.38, "lower_mark_eV": -3.1, "upper_mark_eV": -1.4}, "O 2p": {"electrons_per_atom": 5.0, "centre_eV": -1.36, "lower_mark_eV": -2.8, "upper_mark_eV": -0.3}}, "shares_within_0.3_eV_of_the_valence_band_top_percent": {"O 2p": 89, "Ce 4f": 4, "Ba 5d": 1, "Sr 4d": 1, "the rest": 5}, "shares_within_0.3_eV_of_the_conduction_band_bottom_percent": {"Ce 4f": 97, "O 2p": 1, "Zr 4d": 1}, "shares_of_the_highest_filled_state_percent": {"O 2p": 91, "Ce 4f": 3, "the rest": 5}, "shares_of_the_lowest_empty_state_percent": {"Ce 4f": 99}}, "ground_state": {"method": "r²SCAN", "program": "our DFT code", "energy_above_hull_meV_per_atom": 37, "magnetic_order": "none"}, "notes_on_the_results": {"notes": ["The highest energy at which Ba 5p holds most of the states is −10.11 eV, and the next band begins 6.75 eV above that.", "The remaining notes are on the crystal's structure and ground state.", "Learned potentials relaxed some other structures of this formula and put them higher, and DFT didn't calculate them, so one may still be lower."]}, "run_times": {"this_property": ["Our DFT code, r²SCAN single point with density of states, 2 runs (20 atoms, 48 k-points, 567-point k-mesh for the density of states): 87 to 95 s each on 16 vCPUs (Intel Xeon).", "Of these, the runs added for the analysis of the shells (methods run: r²SCAN) used 23 vCPU-minutes.", "Of these, the runs added for the analysis of the band edges (methods run: r²SCAN) used 25 vCPU-minutes.", "A calculation may also rest on runs that weren't added for it."]}}